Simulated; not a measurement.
{"material": "amorphous SiO₂/largely crystalline HfO₂ with an oxide layer of 75% B and 25% Sn", "family": "dipole layers between amorphous silica and largely crystalline hafnia", "design": {"dopant": "Sn", "codopant": "B", "share": 75}, "added_cations_1e14_per_cm2": {"B": 5.44, "Sn": 1.81}, "method": "Learned potentials made this structure. NEP89 quenched the two films, and PET-MAD relaxed them, and then, with every mass set to 25 u, melted the middle of the stack at 5000 K, held it at 3200 K for 4.5 ps, cooled it to 1400 K in 9 ps and then to 100 K, and relaxed it. r²SCAN at 500 eV (PAW, Γ point, dipole correction) then relaxed it for up to 12 steps, towards 0.12 eV/Å. Atoms tagged 0 stayed where the potentials put them, and those tagged 2 moved as one body. The undoped stacks' and crystalline oxides' values were calculated beforehand in the DFT code, with the same PAW files. A threshold shift is the vacuum step of a blank, which is the same stack with a layer of HfO₂, less this stack's.", "check_against_measurements": "This method missed its check: for six elements, differences between mean shifts were 0.32 V off, where 0.25 was allowed and predicting no change gives 0.44. That supports a large change's direction, and not its size. The other quantities are unchecked. No measured shift was compared for B. No measured shift was compared for Sn.", "limits": "There is no silicon channel, gate metal or fixed charge, and the layer was put at the interface by hand. The potentials have no explicit long-range electrostatics. PET-MAD's energies favour large dipoles more than r²SCAN's do, so it probably exaggerates differences between layers. The slab's free faces can set its gap. The melt's height is fixed by an assumed volume for each oxide, which the added thickness mostly repeats.", "note": "This is one small glass. Its step scatters from glass to glass by 0.6 to 1.2 V, depending on the layer, so only the mean of many is a prediction. A state's shares are as the DFT code divides it among the atoms, and another division would give other shares.", "zero_of_the_shifts": "The blank only adds HfO₂ to HfO₂, which should shift nothing, yet its vacuum step lies 0.26 ± 0.05 V from that of the stack with no layer, for an unknown cause. So the zero of these shifts is unsure by about that much, and those from the blank were mostly more negative than the measured ones. This layer's mean shift is negative from the blank and positive from the stack with no layer, so the calculation doesn't show which way it moves a threshold.", "threshold_shift_of_all_cells_V": {"mean": -0.013, "standard_error": 0.08, "cells": 111, "mean_from_the_stack_with_no_layer": 0.24}, "r2SCAN": {"vacuum_step_hafnia_less_silica_eV": -0.553, "slab_gap_eV": 3.333, "highest_filled_state_shares": {"O": 0.94, "Si": 0.0, "Hf": 0.06, "Sn": 0.0, "B": 0.0}, "lowest_empty_state_shares": {"O": 0.56, "Si": 0.03, "Hf": 0.05, "Sn": 0.33, "B": 0.03}, "threshold_shift_V": -1.073, "largest_force_left_eV_per_angstrom": 0.104, "dopants": {"B": {"effective_coordination_number": 2.94, "oxygen_bond_angstrom": 1.366, "share_of_its_oxygens_on_Si": 0.33, "share_of_its_oxygens_on_Hf": 0.47}, "Sn": {"effective_coordination_number": 4.85, "oxygen_bond_angstrom": 2.032, "share_of_its_oxygens_on_Si": 0.3, "share_of_its_oxygens_on_Hf": 0.6}}, "Si_O_Si_bridges": 44, "oxygens_on_one_Si": 8, "O_O_bonds": 0}, "structure_from_the_learned_potentials": {"cell_angstrom": [10.5, 10.5, 29.0], "elements": "O Si O O O O O O O O O O O Si Si Si O O Si Si O O O O Si Si O Si Si O Si O Si O O O O Si O Si Si O O O Si O O O O O Si O O O O O O O Si O Si O Si O O Si Si Si Si O O O O Hf O O O Hf O O O Hf O O Hf O O Hf Hf O O Hf O O O O Hf O O O O Hf Hf O Hf O Hf Hf O Hf O O O Hf O O Hf O O Hf O O O Hf Hf O Hf O O O O Hf Hf O O Hf O O O O O Hf O O Sn B O B B O O O Sn B O O O O O B O O O O B", "tags": "100110001110111100110010000011100110110001111101011010011110000111001100121121222111221122211111122121222221211212221121221121112212211221112221111111111111111111111", "positions_angstrom": [[8.344, 9.999, 12.243], [8.002, 7.991, 6.149], [7.133, 3.147, 7.52], [7.864, 6.591, 9.616], [2.986, 5.924, 11.279], [8.863, 3.274, 5.612], [6.727, 7.056, 5.762], [1.797, 2.548, 8.599], [9.606, 7.874, 12.705], [3.79, 2.54, 13.634], [5.646, 4.316, 14.258], [3.029, 1.208, 6.685], [0.55, 9.794, 11.818], [7.378, 9.226, 13.314], [9.96, 4.024, 11.575], [3.011, 6.618, 12.769], [7.755, 9.486, 5.487], [6.931, 1.698, 5.263], [5.414, 2.796, 13.73], [5.146, 8.838, 12.305], [6.109, 5.636, 7.895], [7.339, 0.576, 7.623], [10.479, 3.903, 10.051], [2.779, 5.827, 8.5], [5.842, 5.8, 6.308], [6.678, 1.872, 8.39], [9.803, 2.257, 8.068], [6.895, 0.259, 6.064], [3.651, 9.477, 9.74], [5.66, 7.123, 17.766], [10.412, 6.594, 13.281], [10.271, 7.116, 8.28], [10.006, 3.238, 6.749], [2.397, 1.143, 12.273], [6.024, 2.678, 12.234], [5.298, 10.439, 6.067], [5.073, 6.639, 9.927], [7.011, 3.171, 11.062], [10.113, 4.796, 7.195], [2.876, 5.554, 6.901], [8.895, 7.682, 8.938], [7.097, 2.006, 9.931], [8.462, 3.444, 11.71], [4.827, 9.566, 10.892], [9.592, 9.102, 11.664], [0.492, 3.104, 12.457], [8.03, 8.326, 7.733], [6.462, 4.497, 10.319], [1.516, 6.285, 6.316], [6.588, 8.051, 12.408], [1.425, 0.464, 11.154], [4.183, 9.732, 8.232], [8.925, 1.287, 15.061], [0.881, 2.665, 6.1], [4.234, 6.1, 6.177], [9.327, 8.702, 10.117], [3.839, 8.03, 12.742], [2.484, 0.036, 10.029], [3.439, 6.528, 9.827], [3.01, 3.944, 6.707], [10.464, 6.344, 6.856], [6.355, 4.455, 5.492], [4.367, 0.51, 7.27], [9.958, 6.15, 14.737], [0.313, 1.364, 10.405], [6.424, 5.858, 9.451], [2.219, 2.569, 7.019], [7.271, 3.165, 5.907], [0.342, 2.519, 9.29], [2.921, 8.05, 9.792], [9.401, 7.14, 5.85], [5.075, 1.674, 8.173], [7.189, 7.314, 19.985], [9.15, 10.116, 23.309], [1.356, 4.192, 16.284], [0.237, 1.881, 20.141], [5.65, 8.652, 21.916], [9.608, 5.63, 19.601], [2.15, 0.875, 21.729], [2.151, 3.401, 21.918], [7.401, 0.909, 23.685], [6.953, 8.765, 18.653], [3.535, 0.751, 15.842], [2.175, 7.035, 17.997], [7.399, 7.534, 22.206], [3.899, 6.16, 23.677], [9.53, 4.123, 18.184], [2.528, 2.525, 16.318], [2.151, 10.118, 23.311], [3.901, 8.968, 23.737], [9.148, 0.87, 21.726], [5.657, 1.0, 19.632], [7.413, 2.135, 20.035], [8.762, 1.301, 17.878], [0.109, 9.425, 16.469], [8.848, 9.123, 18.232], [7.818, 3.176, 18.261], [3.901, 0.91, 23.681], [2.151, 8.65, 21.918], [2.318, 9.672, 18.379], [5.651, 6.126, 21.724], [2.339, 5.812, 19.676], [3.9, 2.285, 22.21], [9.15, 3.396, 21.921], [5.65, 4.869, 23.306], [7.397, 3.72, 23.736], [3.899, 7.536, 22.208], [10.099, 4.956, 16.365], [7.399, 8.968, 23.733], [3.702, 8.365, 18.234], [3.825, 1.67, 20.058], [0.402, 3.717, 23.736], [7.633, 4.766, 19.721], [5.651, 10.119, 23.309], [9.152, 8.647, 21.918], [0.398, 6.158, 23.686], [9.163, 0.493, 19.669], [3.924, 7.412, 20.017], [9.154, 6.119, 21.725], [1.883, 0.863, 19.566], [2.145, 6.124, 21.727], [3.901, 3.719, 23.735], [5.781, 2.096, 17.863], [0.451, 8.426, 18.18], [0.4, 7.53, 22.211], [1.804, 1.894, 17.927], [5.843, 5.695, 19.539], [0.321, 9.912, 19.643], [0.401, 8.967, 23.737], [7.4, 6.161, 23.677], [1.583, 2.176, 14.282], [2.15, 4.868, 23.309], [7.399, 2.282, 22.211], [0.398, 7.27, 20.061], [4.047, 4.816, 19.611], [0.401, 2.282, 22.21], [5.65, 3.402, 21.915], [7.282, 10.144, 20.011], [4.135, 3.529, 16.801], [5.096, 9.749, 18.81], [5.653, 0.876, 21.729], [9.15, 4.867, 23.309], [0.398, 0.907, 23.681], [1.514, 6.9, 13.245], [8.823, 10.239, 16.304], [4.944, 5.445, 14.531], [10.089, 5.504, 12.116], [2.636, 1.916, 13.337], [5.259, 3.34, 17.482], [8.379, 3.465, 16.138], [9.98, 3.321, 14.566], [9.945, 6.552, 17.723], [5.318, 0.096, 15.604], [0.474, 2.852, 13.772], [4.56, 8.438, 16.207], [7.976, 9.072, 14.757], [3.782, 5.704, 13.858], [5.469, 6.282, 15.497], [6.799, 10.052, 16.818], [5.257, 7.26, 16.391], [6.053, 1.777, 14.781], [6.113, 4.372, 17.819], [0.783, 4.676, 19.885], [5.73, 9.904, 13.516], [8.993, 2.597, 15.293]]}, "structure_after_r2SCAN": {"cell_angstrom": [10.5, 10.5, 29.0], "elements": "O Si O O O O O O O O O O O Si Si Si O O Si Si O O O O Si Si O Si Si O Si O Si O O O O Si O Si Si O O O Si O O O O O Si O O O O O O O Si O Si O Si O O Si Si Si Si O O O O Hf O O O Hf O O O Hf O O Hf O O Hf Hf O O Hf O O O O Hf O O O O Hf Hf O Hf O Hf Hf O Hf O O O Hf O O Hf O O Hf O O O Hf Hf O Hf O O O O Hf Hf O O Hf O O O O O Hf O O Sn B O B B O O O Sn B O O O O O B O O O O B", "tags": "100110001110111100110010000011100110110001111101011010011110000111001100121121222111221122211111122121222221211212221121221121112212211221112221111111111111111111111", "positions_angstrom": [[8.176, 10.03, 12.169], [8.002, 7.991, 6.149], [7.133, 3.147, 7.52], [7.853, 6.598, 9.61], [2.916, 5.889, 11.234], [8.863, 3.274, 5.612], [6.727, 7.056, 5.762], [1.797, 2.548, 8.599], [9.485, 7.969, 12.686], [3.616, 2.68, 13.476], [5.538, 4.362, 14.128], [3.029, 1.208, 6.685], [0.424, 9.869, 11.806], [7.226, 9.216, 13.23], [9.886, 4.149, 11.449], [2.867, 6.58, 12.722], [7.755, 9.486, 5.487], [6.931, 1.698, 5.263], [5.25, 2.846, 13.63], [5.005, 8.814, 12.257], [6.109, 5.636, 7.895], [7.339, 0.576, 7.623], [10.436, 3.982, 9.943], [2.779, 5.827, 8.5], [5.842, 5.8, 6.308], [6.678, 1.872, 8.39], [9.803, 2.257, 8.068], [6.895, 0.259, 6.064], [3.555, 9.475, 9.701], [5.34, 7.125, 17.563], [10.246, 6.627, 13.144], [10.271, 7.116, 8.28], [10.006, 3.238, 6.749], [2.35, 1.144, 12.176], [5.954, 2.696, 12.176], [5.298, 10.439, 6.067], [5.051, 6.65, 9.928], [6.975, 3.178, 11.039], [10.113, 4.796, 7.195], [2.876, 5.554, 6.901], [8.895, 7.682, 8.938], [7.084, 2.0, 9.926], [8.443, 3.456, 11.644], [4.688, 9.596, 10.876], [9.472, 9.176, 11.637], [0.501, 3.375, 12.366], [8.03, 8.326, 7.733], [6.435, 4.501, 10.289], [1.516, 6.285, 6.316], [6.454, 8.046, 12.313], [1.34, 0.475, 11.101], [4.183, 9.732, 8.232], [8.651, 1.23, 14.851], [0.881, 2.665, 6.1], [4.234, 6.1, 6.177], [9.286, 8.744, 10.086], [3.713, 7.981, 12.683], [2.331, -0.013, 9.937], [3.42, 6.521, 9.823], [3.01, 3.944, 6.707], [10.464, 6.344, 6.856], [6.355, 4.455, 5.492], [4.367, 0.51, 7.27], [9.733, 6.087, 14.538], [0.26, 1.453, 10.418], [6.408, 5.874, 9.45], [2.219, 2.569, 7.019], [7.271, 3.165, 5.907], [0.333, 2.567, 9.275], [2.872, 8.03, 9.758], [9.401, 7.14, 5.85], [5.075, 1.674, 8.173], [6.856, 7.288, 19.775], [8.808, 10.089, 23.086], [1.038, 4.162, 16.097], [-0.1, 1.854, 19.908], [5.308, 8.625, 21.692], [9.271, 5.607, 19.388], [1.808, 0.848, 21.506], [1.809, 3.373, 21.694], [7.059, 0.882, 23.462], [6.637, 8.749, 18.46], [3.231, 0.76, 15.576], [1.855, 7.014, 17.772], [7.057, 7.506, 21.982], [3.557, 6.133, 23.454], [9.198, 4.091, 17.983], [2.233, 2.524, 16.138], [1.809, 10.09, 23.087], [3.559, 8.941, 23.514], [8.806, 0.842, 21.503], [5.319, 0.98, 19.411], [7.076, 2.118, 19.802], [8.442, 1.272, 17.66], [-0.148, 9.457, 16.308], [8.529, 9.076, 18.01], [7.492, 3.153, 18.04], [3.559, 0.883, 23.457], [1.809, 8.623, 21.695], [2.012, 9.632, 18.225], [5.309, 6.099, 21.501], [2.013, 5.79, 19.454], [3.558, 2.258, 21.987], [8.808, 3.368, 21.698], [5.308, 4.842, 23.083], [7.055, 3.692, 23.512], [3.557, 7.509, 21.984], [9.781, 4.913, 16.178], [7.057, 8.94, 23.509], [3.386, 8.332, 18.012], [3.496, 1.647, 19.842], [0.06, 3.69, 23.512], [7.292, 4.742, 19.504], [5.309, 10.091, 23.086], [8.81, 8.62, 21.694], [0.056, 6.131, 23.462], [8.845, 0.471, 19.468], [3.599, 7.379, 19.792], [8.812, 6.092, 21.501], [1.558, 0.829, 19.366], [1.803, 6.097, 21.504], [3.559, 3.692, 23.512], [5.428, 2.076, 17.625], [0.151, 8.393, 17.98], [0.058, 7.503, 21.988], [1.513, 1.849, 17.718], [5.512, 5.674, 19.33], [-0.014, 9.884, 19.432], [0.059, 8.939, 23.514], [7.058, 6.134, 23.454], [1.4, 2.179, 14.11], [1.808, 4.841, 23.085], [7.057, 2.255, 21.988], [0.049, 7.246, 19.839], [3.718, 4.789, 19.357], [0.059, 2.254, 21.986], [5.308, 3.375, 21.692], [6.955, 10.13, 19.794], [3.848, 3.549, 16.52], [4.771, 9.74, 18.573], [5.311, 0.849, 21.505], [8.808, 4.84, 23.086], [0.056, 0.88, 23.458], [1.357, 6.87, 13.142], [8.551, 10.229, 16.149], [4.804, 5.463, 14.414], [9.89, 5.672, 11.873], [2.509, 1.969, 13.216], [4.949, 3.337, 17.235], [8.111, 3.417, 15.896], [9.734, 3.243, 14.331], [9.622, 6.519, 17.502], [5.026, 0.117, 15.47], [0.328, 2.919, 13.616], [4.267, 8.452, 15.989], [7.826, 8.988, 14.656], [3.582, 5.648, 13.822], [5.348, 6.379, 15.278], [6.509, 10.023, 16.619], [5.004, 7.307, 16.188], [5.797, 1.789, 14.684], [5.805, 4.358, 17.581], [0.455, 4.664, 19.653], [5.578, 9.881, 13.452], [8.738, 2.541, 15.066]]}, "run_times": ["melt and quench of 2 cells with the learned potential PET-MAD, 64 runs (165 atoms): 3,891 to 7,274 s each on 4 vCPUs (AMD EPYC).", "r²SCAN relaxation, 127 runs (165 atoms): 132 to 909 s each on 16 vCPUs (AMD EPYC, Intel Xeon).", "HSE06 single point, 4 runs (165 atoms): 714 to 772 s each on 16 vCPUs (Intel Xeon)."]}